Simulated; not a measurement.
{"formula": "TlCuMnTeSe2", "space_group": "P2_1/m", "property": "orbital make-up of the electronic states", "method": {"name": "r²SCAN, with Löwdin's projections of the states", "program": "our DFT code", "known_error": "In our tests on 61 crystals, our DFT code and VASP agreed within 0.05 eV on a centre and 1 point on a share nine times in ten, but another choice of orbitals often changes a share by 10 to 60% of itself, and typically moves a centre by 0.1 eV, or by 0.3 for an early metal's d and 0.7 for a metal's p."}, "notes": ["Our DFT code projects the states on free atoms' orbitals, made orthogonal by Löwdin's method, and our own script averages over energy, so counts and shares are approximate.", "A shell's centre is the mean energy of the middle 80% of its filled states, over all its element's atoms, and its marks are the means around their 10% and 90% points. Its count includes its share of the bonds, so a formally empty shell has one too.", "Energies are from the Fermi level, and states are counted down to −12 eV, or −17 for Tl 6s, Tl 6p, Te 5s, Te 5p and Se 4p. A shell may have gaps between its marks, so its centre is a mean and needn't be a level. Weight in a distant band can pull a mark far out, and the centre too.", "Densities of states are of both spins, and are converged to about 5%, except beside narrow peaks and in dips. Those at the Fermi level are averaged over about 0.1 eV, so beside a steep edge they take in its tail.", "The rest of the states lies in shells that aren't named, such as most elements' outer s, or in no orbital, as between the atoms. Most metals' empty p shells aren't projected on, so their neighbours' counts and shares take in part of that weight.", "These states are calculated without spin–orbit coupling, which would split Se 4p, Te 5p and Tl 6p.", "The remaining notes are on the crystal's structure and ground state.", "Without a U, r²SCAN can turn an insulating sulfide or selenide with moments into a metal, as r²SCAN did GaV₄S₈ in our tests, though most such metals had no gap in HSE06 either.", "r²SCAN can give a metal moments that are too large, or that the real one lacks, and can choose the wrong order."], "values": {"filled_shells": {"Tl 6s": {"electrons_per_atom": 1.9, "centre_eV": -5.11, "lower_mark_eV": -6.5, "upper_mark_eV": -1.9}, "Tl 6p": {"electrons_per_atom": 1.0, "centre_eV": null, "lower_mark_eV": null, "upper_mark_eV": -0.8}, "Cu 3d": {"electrons_per_atom": 9.7, "centre_eV": -2.5, "lower_mark_eV": -3.9, "upper_mark_eV": -1.1}, "Mn 3d": {"electrons_per_atom": 5.4, "centre_eV": -3.42, "lower_mark_eV": -4.6, "upper_mark_eV": -1.7}, "Te 5s": {"electrons_per_atom": 1.8, "centre_eV": -11.15, "lower_mark_eV": -11.8, "upper_mark_eV": -7.8}, "Te 5p": {"electrons_per_atom": 4.5, "centre_eV": -2.53, "lower_mark_eV": -5.0, "upper_mark_eV": -0.6}, "Se 4p": {"electrons_per_atom": 4.7, "centre_eV": -3.21, "lower_mark_eV": -5.5, "upper_mark_eV": -0.7}}, "states_at_the_fermi_level_per_eV_per_atom": 0.36, "mean_states_per_eV_per_atom_in_ranges_from_the_fermi_level": {"−1.5 to 0 eV": 0.65, "−0.3 to 0 eV": 0.44, "0 to 0.3 eV": 0.33, "0 to 1.5 eV": 0.29}, "shares_at_the_fermi_level_percent": {"Se 4p": 41, "Te 5p": 22, "Cu 3d": 15, "Mn 3d": 11, "Tl 6p": 5, "Tl 6s": 3, "Te 5s": 1, "the rest": 4}, "states_at_the_fermi_level_per_eV_per_atom_of_its_element": {"Tl 6s": 0.056, "Tl 6p": 0.1, "Cu 3d": 0.31, "Mn 3d": 0.24, "Te 5s": 0.012, "Te 5p": 0.48, "Se 4p": 0.44}}, "structure": {"cell": {"a": 8.336, "b": 3.895, "c": 9.591, "beta": 111.52}, "sites": [["Tl", "2e", 0.2276, 0.25, 0.2087], ["Cu", "2e", 0.4257, 0.25, 0.9109], ["Mn", "2e", 0.8234, 0.25, 0.35], ["Te", "2e", 0.4026, 0.25, 0.6311], ["Se", "2e", 0.7377, 0.25, 0.0683], ["Se", "2e", 0.9662, 0.25, 0.6327]], "relaxed_in": "r²SCAN", "starting_structure": "a calculated one from the Open Quantum Materials Database"}, "ground_state": {"method": "r²SCAN", "program": "our DFT code", "energy_above_hull_meV_per_atom": 52, "magnetic_order": "ferromagnetic"}, "notes_on_the_results": {"notes": ["Part of Tl 6p lies far down, among the s bands, which pull its lower mark down to −13.0 eV, and can pull its centre too, which comes out at −4.73 eV, so neither is given as a value.", "Within 1.5 eV of the Fermi level the density of states, per eV and atom and averaged over about 0.1 eV, is highest (0.99) at −0.90 eV. Within 1.5 eV of the Fermi level it is lowest (0.098) at +1.10 eV."]}, "run_times": {"this_property": ["Our DFT code, r²SCAN single point with density of states (12 atoms, 180 k-points, 1,224-point k-mesh for the density of states, spin-polarised): 4.3 min on 16 vCPUs (Intel Xeon)."]}}